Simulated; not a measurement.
{"formula": "Sn2P2S6", "space_group": "Pc", "property": "relaxed structure and ground state", "method": {"name": "BEEF-vdW", "program": "VASP 6.6.1", "in_general": "The crystal is relaxed with density functional theory in VASP, a plane-wave PAW code, using BEEF-vdW, a nonlocal van der Waals functional that was trained on molecules, solids and surfaces, with spin. DFT starts from a learned potential's guess (PET-MAD or PET-OMat) where that lies near the starting structure, and from the starting structure too where the guess goes far. A few collinear magnetic orders are tried wherever a moment survives, and the relaxation keeps the starting symmetry unless such an order lowers it. All this is at 0 K, for perfectly ordered crystals, without zero-point energy, spin–orbit coupling or a Hubbard U. VASP gives the energies, forces and stresses, and our own optimiser moves the atoms and the cell, with the stress corrected for the finite cutoff."}, "notes": ["Its formula, as written here, counts as 2 formula units."], "values": {"volume_Å3_per_atom": 25.97, "density_g_per_cm3": 3.14, "formation_energy_eV_per_atom": -0.393, "band_gap_eV": 2.33, "least_direct_gap_eV": 2.41, "magnetic_order": "none"}, "structure": {"cell": {"a": 6.715, "b": 7.748, "c": 12.015, "beta": 123.8}, "sites": [["Sn", "2a", 0, 0.1016, 0], ["Sn", "2a", 0.4595, 0.3618, 0.5152], ["P", "2a", 0.0779, 0.3608, 0.6395], ["P", "2a", 0.3269, 0.1455, 0.7691], ["S", "2a", 0.1052, 0.0483, 0.251], ["S", "2a", 0.3041, 0.4548, 0.1487], ["S", "2a", 0.4823, 0.0693, 0.6699], ["S", "2a", 0.5533, 0.2329, 0.9573], ["S", "2a", 0.8564, 0.2509, 0.4559], ["S", "2a", 0.9058, 0.4489, 0.7243]], "relaxed_in": "BEEF-vdW", "starting_structure": "a measured one from the Crystallography Open Database", "before_relaxation": {"space_group": "Pc", "cell": {"a": 6.513, "b": 7.488, "c": 11.31, "beta": 124}, "sites": [["Sn", "2a", 0, 0.1144, 0], ["Sn", "2a", 0.4363, 0.3755, 0.5009], ["P", "2a", 0.0682, 0.3608, 0.6566], ["P", "2a", 0.322, 0.1447, 0.7904], ["S", "2a", 0.0979, 0.052, 0.278], ["S", "2a", 0.2975, 0.4483, 0.1672], ["S", "2a", 0.4813, 0.0633, 0.6877], ["S", "2a", 0.5606, 0.2437, 0.9879], ["S", "2a", 0.8361, 0.2511, 0.4628], ["S", "2a", 0.8992, 0.4462, 0.7518]]}}, "measured": ["Measured at an unlisted temperature: a = 6.513 Å, b = 7.488 Å, c = 11.310 Å and β = 124.00° (Zeitschrift für Naturforschung B 29, 312, 1974; COD 7222638). The relaxed volume is 13.6% larger. In the measured cell, the relaxed fractional coordinates put the farthest atom 0.31 Å from its measured place."], "notes_on_the_results": {"notes": ["Relaxed Sn₂P₂S₆ (its formula unit is taken as SnPS₃): space group Pc, 20 atoms in the primitive cell, 25.97 Å³ per atom, 3.14 g/cm³", "Neighbours: Sn1 has 5 S at 2.72 to 3.28 Å [2 more S at 3.54 to 3.63 Å]. Sn2 has 4 S (3 at 2.72 to 2.88 and 1 at 3.23 Å) [SnS₄, all to one side, with angles of 69 to 153°; 1 more S at 3.35 Å]. P1 and P2 have 3 S at 2.01 to 2.06 Å and 1 P at 2.26 Å. S1, S4 and S6 have 1 P at 2.01 to 2.04 Å and 1 Sn at 2.72 to 2.93 Å (P–S–Sn 87 to 98°). S2 and S5 have 1 P at 2.04 Å and 2 Sn (1 at 2.75 to 2.85 and 1 at 3.23 to 3.28 Å). S3 has 1 P at 2.06 Å and 2 Sn at 2.88 and 3.01 Å. The shortest Sn–P distance is 3.32 Å.", "The strongest bonds, judged by their lengths, form layers, and the shortest contact between those is Sn–S at 3.28 Å.", "DFT ends in this structure both from the starting structure and from a learned potential's guess.", "Formation energy: −0.393 eV per atom, from grey Sn (space group Fd-3m), black P (space group Cmce; measured enthalpies usually start from red P or else from white P, which lies higher) and orthorhombic S₈ (space group Fddd).", "Magnetism: no moments survive from a start with parallel spins.", "Band gap (BEEF-vdW): 2.33 eV, indirect, from a point near k = (0, 0.25, 0) to a point near k = (0.5, 0.24, −0.99). The least direct gap is 2.41 eV, at the zone-boundary point k = (0.5, 0, 0). Here k is in the reciprocal axes of the conventional cell."]}, "run_times": {"this_calculation": ["VASP, BEEF-vdW single point, 2 runs (20 atoms, 12 k-points, spin-polarised, light settings): 74 to 83 s each on 32 vCPUs.", "The learned potential PET-OMat, finite-difference Hessian to precondition DFT's relaxation, 3 runs (20 atoms): 11 to 17 s each on 4 vCPUs, summing to 40 s.", "VASP, BEEF-vdW relaxation, 3 runs (20 atoms): from 2.9 min (12 k-points, 5 steps) to 4.6 min (8 k-points, 7 steps) on 32 vCPUs (Intel Xeon), summing to 12 min.", "VASP, BEEF-vdW single point with band energies (20 atoms, 24 k-points, bands at 135 k-points): 6.2 min on 32 vCPUs (Intel Xeon).", "Together these used 11 vCPU-hours."]}}